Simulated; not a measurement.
{"formula": "Ag2OF2", "space_group": "C2/m", "property": "vacancy", "of": {"defect": "F vacancy", "site": ["F", "4i", 0.3143, 0, 0.3796], "charge": 0}, "method": {"name": "r²SCAN supercell, relaxed in a fixed cell", "program": "dft", "known_error": "In 25 pure metals the vacancy's energy was 0.3 eV from the measured one on average and up to 1.1 eV off, and five vacancies other than O's in compounds with a gap were 0.2 to 1.1 eV too low; no alloy or metallic compound was checked, and of magnetic compounds only two oxides, whose O vacancies were 0.3 and 0.9 eV too high."}, "notes": ["It is in an antiferromagnetic supercell of 100 atoms that repeats every 11.4 Å.", "In the compound the chemical potential of F is at most its element's, and wherever it is lower, the vacancy costs less by as much.", "This functional tends to spread electrons that may really be localised, with a distortion and a deep level, and no starting structure was made to localise a single one.", "Only the neutral defect was calculated, though in a crystal with a gap a charged one may cost less.", "An element's sites are numbered in the order in which the structure lists them.", "The remaining notes are on the crystal's structure and ground state.", "Where the moments lie on non-metals, the gap in r²SCAN can be far narrower than a hybrid functional's.", "r²SCAN can choose the wrong magnetic order, or give one to a crystal that really has none."], "structure": {"cell": {"a": 14.534, "b": 3.359, "c": 6.675, "beta": 107.65}, "sites": [["Ag", "4i", 0.1457, 0, 0.3418], ["Ag", "4i", 0.1722, 0, 0.864], ["O", "4i", 0.0021, 0, 0.5951], ["F", "4i", 0.3143, 0, 0.3796], ["F", "4i", 0.3621, 0, 0.9173]], "relaxed_in": "r²SCAN", "starting_structure": "a calculated one from the Alexandria database"}, "values": {"formation_energy_with_its_atom_put_in_its_element_eV": 2.74, "the_same_with_no_atom_moved_eV": 3.23, "element_as": "F₂ molecules", "change_of_net_moment_muB": null}, "ground_state": {"method": "r²SCAN", "program": "dft", "energy_above_hull_meV_per_atom": 63, "magnetic_order": "antiferromagnetic"}, "notes_on_the_results": {"notes": ["Of the sites that DFT relaxed, the cheapest is F1.", "Relaxing moves the nearest atoms: 5 Ag by 0.19 to 0.85 Å inwards. The distances that shorten by 0.4 Å or more, to under 3.6 Å, are 2 Ag–Ag from 3.73 to 2.90 Å, 2 Ag–Ag from 3.55 to 2.90 Å and 2 Ag–F from 4.12 to 3.56 Å.", "It has a net moment of 0.18 μB. This cell's electrons don't divide between the spins in whole numbers, as a lone defect's would, so its moment is unsure. The crystal's gap in r²SCAN is 0.53 eV, and the vacancy leaves 1.0 electrons in the conduction band or near it. In so small a cell, the vacancy's energy can lie 0.5 eV from a lone one's.", "A learned potential (PET-OMat) gave DFT its first guesses, and found no other low minimum by pushing the atoms around this vacancy. From the undistorted crystal, DFT reached the same energy. Also relaxed: F2, 0.10 eV higher (its largest move is Ag's 0.43 Å, its shortest new contact is Ag–Ag at 2.91 Å and its highest filled level lies about 0.5 eV above the valence band).", "The remaining notes are on the crystal's structure and ground state.", "The crystal's relaxation began in space group P-1 with 10 atoms in the primitive cell, and ended within 0.03 Å of the higher symmetry of space group C2/m."]}, "run_times": {"this_property": ["The learned potential PET-OMat, relaxations of a supercell with a vacancy (99 atoms, 2 defect positions): 3.4 min on 16 vCPUs (Intel Xeon).", "r²SCAN relaxation in a fixed cell, 5 runs (8 k-points, spin-polarised): from 2.7 min (100 atoms, 6 steps) to 7.4 min (99 atoms, 10 steps) on 16 vCPUs, summing to 26 min.", "r²SCAN single point, 15 runs (spin-polarised): from 11 s (20 atoms, 40 k-points) to 5.8 min (99 atoms, 36 k-points) on 16 vCPUs, summing to 36 min.", "Together these used 17 vCPU-hours.", "Its runs, timed or not, include those on the perfect crystal, but not any shared ones behind its element's energy."]}}